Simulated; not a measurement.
{"formula": "BaRhO3", "space_group": "R-3m", "property": "Bader charges", "method": {"name": "r²SCAN, with Bader's analysis of the density", "program": "our DFT code", "known_error": "In our tests on over 100 crystals, our DFT code's and VASP's mean charges of an element differed by 0.01 e in the median, and by about 0.3 e at most, in perchlorates, where our DFT code's match a calculation with all the electrons."}, "notes": ["Sites are numbered by element in the order of the structure's list, and are given only where an element's atoms differ by 0.05 e or more.", "A Bader charge is not an oxidation state: in a salt it's usually smaller, and in an alloy it also counts how the atoms share the space.", "Our own script averages the atoms' charges, and gives any maximum of the density on a bond between two like atoms of a non-metal or metalloid to those atoms.", "Electrons between the atoms, as in an electride, count as an atom's unless the density has a maximum there.", "The remaining notes are on the crystal's structure and ground state.", "Without a U, r²SCAN can turn an insulating oxide or halide with moments into a metal.", "r²SCAN can give a metal moments that are too large, or that the real one lacks, and can choose the wrong order."], "caution": "The crystal's structure or ground state is in some doubt; see the notes after the results.", "values": {"mean_charges_e": {"Ba": 1.64, "Rh": 1.54, "O": -1.06}, "charges_of_unlike_sites_e": {"Rh1": 1.44, "Rh2": 1.6, "O1": -1.11, "O2": -1.04}, "mean_basin_volumes_Å3": {"Ba": 22.5, "Rh": 10.5, "O": 12.3}}, "structure": {"cell": {"a": 5.745, "c": 22.009}, "sites": [["Ba", "3a", 0, 0, 0], ["Ba", "6c", 0, 0, 0.2217], ["Rh", "3b", 0, 0, 0.5], ["Rh", "6c", 0, 0, 0.3828], ["O", "9e", 0.5, 0, 0], ["O", "18h", 0.1537, 0.8463, 0.5593]], "relaxed_in": "r²SCAN", "starting_structure": "a calculated one from the Alexandria database"}, "ground_state": {"method": "r²SCAN", "program": "our DFT code", "energy_above_hull_meV_per_atom": 7, "magnetic_order": "ferromagnetic"}, "notes_on_the_results": {"notes": ["The remaining notes are on the crystal's structure and ground state.", "The crystal lies 7 meV per atom above another structure of this formula, one from our own calculations in space group Pnma.", "The Rh ions lie on a symmetry axis and, by a rough count from the net moment, may have their d level partly filled, and no run started from a Jahn–Teller distortion that alternates from ion to ion. So r²SCAN could have missed a gap that needs such a distortion, or an order of the orbitals or charges.", "The ground state leaves out spin–orbit coupling, which is strong on Rh, and can change or remove the moments, and with them the order and any gap."]}, "run_times": {"this_property": ["Our DFT code, r²SCAN single point with Bader charges (15 atoms, 784 k-points, spin-polarised): 30 s on 16 vCPUs (Intel Xeon)."]}}